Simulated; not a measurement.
{"formula": "MnGeO3", "space_group": "Pbca", "property": "relaxed structure and ground state", "method": {"name": "PBE+D3", "program": "dft", "in_general": "The crystal is relaxed with density functional theory in a plane-wave PAW code, using PBE+D3, with spin. That is PBE, a GGA functional, with the D3(BJ) correction for dispersion forces. DFT starts from a learned potential's guess (PET-MAD or PET-OMat) where that lies near the starting structure, and from the starting structure too where the guess goes far. A few collinear magnetic orders are tried wherever a moment survives, and the relaxation keeps the starting symmetry unless such an order lowers it. All this is at 0 K, for perfectly ordered crystals, without zero-point energy, spin–orbit coupling or a Hubbard U."}, "caution": "Some of these results are doubtful; see the notes after them.", "values": {"volume_Å3_per_atom": 12.29, "density_g_per_cm3": 4.74, "formation_energy_eV_per_atom": -1.593, "band_gap_eV": 0.32, "least_direct_gap_eV": 0.38, "magnetic_order": "antiferromagnetic", "net_spin_moment_μB_per_formula_unit": 0.0, "largest_atomic_spin_moment_μB": 4.02}, "structure": {"cell": {"a": 5.479, "b": 19.387, "c": 9.261}, "sites": [["Mn", "8c", 0.1385, 0.1232, 0.1511], ["Mn", "8c", 0.1512, 0.1224, 0.5123], ["Ge", "8c", 0.0392, 0.7293, 0.6571], ["Ge", "8c", 0.2014, 0.0281, 0.8363], ["O", "8c", 0.0265, 0.6801, 0.1619], ["O", "8c", 0.0475, 0.69, 0.4871], ["O", "8c", 0.1158, 0.5558, 0.6815], ["O", "8c", 0.1735, 0.5698, 0.9856], ["O", "8c", 0.1753, 0.1924, 0.7199], ["O", "8c", 0.1963, 0.5631, 0.3373]], "relaxed_in": "PBE+D3", "starting_structure": "a calculated one from the Materials Project", "before_relaxation": {"space_group": "Pbca", "cell": {"a": 5.474, "b": 19.251, "c": 9.21}, "sites": [["Mn", "8c", 0.1404, 0.1235, 0.1537], ["Mn", "8c", 0.1486, 0.1225, 0.5171], ["Ge", "8c", 0.0368, 0.7293, 0.6567], ["Ge", "8c", 0.1989, 0.0273, 0.8374], ["O", "8c", 0.0247, 0.6803, 0.16], ["O", "8c", 0.0458, 0.6894, 0.4887], ["O", "8c", 0.1146, 0.555, 0.6852], ["O", "8c", 0.1773, 0.5692, 0.9854], ["O", "8c", 0.1793, 0.1936, 0.7212], ["O", "8c", 0.1948, 0.5635, 0.3398]]}}, "notes_on_the_results": {"notes": ["Relaxed MnGeO₃: space group Pbca, 80 atoms in the primitive cell, 12.29 Å³ per atom, 4.74 g/cm³", "Neighbours: Mn1 has 6 O at 2.09 to 2.27 Å [MnO₆ octahedron, angles 80 to 101°]. Mn2 has 6 O at 2.05 to 2.40 Å [MnO₆ octahedron, uneven bonds, angles 72 to 109°]. Ge1 and Ge2 have 4 O at 1.74 to 1.83 Å [GeO₄ tetrahedron, angles 95 to 118°]. O1 and O6 have 1 Ge at 1.76 to 1.77 Å and 3 Mn at 2.14 to 2.27 Å. O2 and O4 have 1 Ge at 1.74 to 1.75 Å and 2 Mn at 2.05 to 2.12 Å. O3 and O5 have 2 Ge at 1.79 to 1.83 Å (120 to 128° apart) and 1 Mn at 2.36 to 2.40 Å. The shortest Mn–Ge distance is 3.00 Å, Mn–Mn 3.07 Å and Ge–Ge 3.17 Å.", "Formation energy: −1.593 eV per atom, from antiferromagnetic γ-Mn (space group I4/mmm, not its usual form), Ge (space group Fd-3m) and O₂ molecules.", "D3's coefficients for Mn aren't steady in this crystal. As its lengths go from 85% to 102%, their change moves D3's energy by 72 meV per atom, by the program s-dftd3. In our tests of HSE06+D3, crystals in which it moved by over 8 meV per atom typically came out 2% larger in volume than in r²SCAN+rVV10, and others 3% smaller. So this cell and its energy may be false.", "Magnetism: antiferromagnetic, with no net moment. Spins are opposed in all of the Mn1–Mn2 pairs at 3.07 Å and in all at 3.19 Å. The spins form (100) layers 1.1 to 1.6 Å apart, two up and two down. The moments within atomic spheres, whose radii are about 0.4 of each atom's shortest bond and so grow with it, are Mn1 ±4.02, Mn2 ±3.99 μB.", "This is the lowest state found from 86 collinear starts. On the structure relaxed from parallel spins, rougher runs with fewer k-points give the states these energies in meV per Mn, by the share of pairs that are opposed: all of Mn1–Mn2 at 3.14 Å, all of Mn1–Mn1 at 3.29 Å and half of Mn1–Mn2 at 5.08 Å, −36; this order (all of Mn1–Mn2 at 3.14 Å, all of Mn1–Mn1 at 3.29 Å and none of Mn1–Mn2 at 5.08 Å), −36; all of Mn1–Mn2 at 3.14 Å, all of Mn1–Mn1 at 3.29 Å and all of Mn1–Mn2 at 5.08 Å, −36; parallel, 0. With each relaxed and with the full k-points, this state lies 40 meV per Mn below parallel spins. The order that is lowest in the list has no final run to set against this one, so the pattern of the opposed spins is in doubt. The list leaves out further states, from −35 up.", "Band gap (PBE+D3): 0.32 eV, indirect, from a point near k = (0.38, 0, 0) to Γ. The least direct gap is 0.38 eV, at Γ. Here k is in the reciprocal axes of the conventional cell."], "on_the_method": {"caveats": ["The order that is lowest in the list has no final run to set against this one, so the pattern of the opposed spins is in doubt.", "D3's coefficients for Mn aren't steady in this crystal. As its lengths go from 85% to 102%, their change moves D3's energy by 72 meV per atom, by the program s-dftd3. In our tests of HSE06+D3, crystals in which it moved by over 8 meV per atom typically came out 2% larger in volume than in r²SCAN+rVV10, and others 3% smaller. So this cell and its energy may be false.", "D3's coefficients change steeply with this crystal's size, which may have given it a false cell, energy, modulus or magnetic order."]}}, "run_times": {"this_calculation": ["The learned potential PET-OMat, first guess at the structure, which DFT may not use (80 atoms): 13 s on 4 vCPUs (AMD EPYC).", "PBE+D3 single point, 94 runs (spin-polarised): from 15 s (80 atoms, 12 k-points, light settings) to 4.4 min (160 atoms, 8 k-points, light settings) on 16 vCPUs, summing to 79 min.", "PBE+D3 relaxation, 4 runs (80 atoms, 24 k-points, spin-polarised, 5 steps): 72 s to 8.4 min each on 16 vCPUs, summing to 13 min.", "PBE+D3 single point with band energies, 2 runs (80 atoms, 40 k-points, spin-polarised): 2.0 min (bands at 11 k-points) and 4.3 min (bands at 45 k-points) on 16 vCPUs.", "s-dftd3, D3 dispersion energies at several volumes (80 atoms): 2 s on 4 vCPUs (AMD EPYC).", "Together these used 26 vCPU-hours."]}}